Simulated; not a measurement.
{"material": "amorphous Zr₀.₆Sn₀.₄O₂ on GaN", "family": "amorphous insulators on GaN and silicon carbide", "design": {"channel": "GaN", "host": "Zr", "guest": "Sn", "share": 0.4, "nitrogen": 0}, "what": "one periodic stack of amorphous Zr₀.₆Sn₀.₄O₂ and GaN(0001), with two interfaces", "formula": "Ga120Sn14Zr21H18N120O79", "method": "Quenched from the melt with the learned potential PET-MAD, and partly relaxed in r²SCAN with the channel's inner planes held. The barriers use this stack's line-up, HSE06 edges for the channel, and dielectric-dependent PBE0 edges for the vibrating glass. The channel is two mirrored halves, whose backs are capped with hydrogen and face each other across a gap.", "check_against_measurements": {"summary": "Barriers for holes were compared with 18 photoemission values from three groups, mostly of simple oxides on GaN. A change of insulator within one group's values was 0.63 eV off, against 1.03 eV for predicting no change, but among the metal oxides alone it was hardly better than predicting no change. Barriers for electrons failed the same check (1.6 eV off, no better than no change), and oxynitrides, the interface's own dipole and the other properties are unchecked.", "properties": {"barrier for holes": {"bar": "missed, with an error in a change of 0.63 eV, where 0.5 was allowed and predicting no change gives 1.03", "least_change_taken_as_resolved": "0.65 eV"}}, "failed": {"barrier for electrons": "an error in a change of 1.63 eV, against a bar of 0.50 and 1.60 for predicting no change"}}, "known_limit": "Against 12 measured cases on GaN and SiC, ten of this method's conduction edges were within about 0.8 eV, as often high as low. MgO's was about 3 eV too low, and that of an oxide of Al and Ti 1.5 eV too high. So a change in the barrier for electrons between insulators was no better than predicting none.", "caveats": ["By our own rule, a cell is partly crystallised if its cations' strongest Bragg peak is over half a perfect crystal's. Glassy ones have 0.15 to 0.4 of it, and some lie between.", "The hybrid's gaps of these glasses can miss those of real films by about 2 eV either way. Silica's is 9.9 eV against a measured 8.9 (Afanas'ev and Stesmans, 2000), and MgO's barriers on GaN are 2.3 eV for holes and 0.1 for electrons, against a measured 1.2 and 2.8 (Supardan and colleagues, 2019)."], "against_photoemission": "This very pair wasn't compared. In the check's ZrO₂ on GaN, the insulator's conduction edge over the channel's valence edge is 0.32 eV below one group's measured value, and the barrier for holes is 0.75 eV above one group's measured value. This design may miss by another amount.", "quench_ps": 13.8, "partly_crystallised": false, "strongest_bragg_peak_of_the_cations": 0.41, "barriers_ev": {"electrons": 0.336, "holes": 1.142}, "r2scan_gap_at_one_k_point_ev": 2.278, "largest_force_left_ev_angstrom": 0.103, "structure_from_learned_potential": {"lattice_angstrom": [[9.567, 5.524, 0.0], [-9.567, 5.524, 0.0], [0.0, 0.0, 44.324]], "sites_fractional": [["Ga", 0.999, 0.4993, 0.6338], ["Ga", 0.1636, 0.8331, 0.6335], ["Ga", 0.0, 0.9985, 0.6339], ["Ga", 0.1644, 0.332, 0.6317], ["Ga", 0.3282, 0.6629, 0.6349], ["Ga", 0.3327, 0.169, 0.6322], ["Ga", 0.4971, 0.4983, 0.6322], ["Ga", 0.6665, 0.8316, 0.6336], ["Ga", 0.4955, 0.9985, 0.6332], ["Ga", 0.6674, 0.3359, 0.6313], ["Ga", 0.8326, 0.6691, 0.6336], ["Ga", 0.8295, 0.1669, 0.6349], ["N", 0.1646, 0.6656, 0.6191], ["N", 0.3309, 0.0005, 0.6189], ["N", 0.1644, 0.1656, 0.618], ["N", 0.3307, 0.4999, 0.6184], ["N", 0.4969, 0.8301, 0.6195], ["N", 0.5, 0.3339, 0.6176], ["N", 0.6646, 0.666, 0.6185], ["N", 0.8328, 0.0006, 0.62], ["N", 0.663, 0.1654, 0.6187], ["N", 0.8354, 0.503, 0.6187], ["N", 0.9996, 0.8342, 0.618], ["N", 0.9957, 0.3313, 0.6188], ["Ga", 0.1666, 0.6665, 0.575], ["Ga", 0.333, 0.9999, 0.5747], ["Ga", 0.1661, 0.1661, 0.5744], ["Ga", 0.3331, 0.5005, 0.5746], ["Ga", 0.4994, 0.8324, 0.5752], ["Ga", 0.5, 0.3334, 0.5741], ["Ga", 0.6668, 0.6669, 0.5747], ["Ga", 0.8336, 0.0003, 0.5753], ["Ga", 0.6663, 0.1661, 0.5747], ["Ga", 0.8343, 0.5011, 0.5747], ["Ga", 0.0002, 0.8336, 0.5746], ["Ga", 0.9989, 0.3329, 0.5748], ["N", 0.0, 0.5, 0.56], ["N", 0.1667, 0.8333, 0.56], ["N", 0.0, 0.0, 0.56], ["N", 0.1667, 0.3333, 0.56], ["N", 0.3333, 0.6667, 0.56], ["N", 0.3333, 0.1667, 0.56], ["N", 0.5, 0.5, 0.56], ["N", 0.6667, 0.8333, 0.56], ["N", 0.5, 0.0, 0.56], ["N", 0.6667, 0.3333, 0.56], ["N", 0.8333, 0.6667, 0.56], ["N", 0.8333, 0.1667, 0.56], ["Ga", 0.0, 0.5, 0.5158], ["Ga", 0.1667, 0.8333, 0.5158], ["Ga", 0.0, 0.0, 0.5158], ["Ga", 0.1667, 0.3333, 0.5158], ["Ga", 0.3333, 0.6667, 0.5158], ["Ga", 0.3333, 0.1667, 0.5158], ["Ga", 0.5, 0.5, 0.5158], ["Ga", 0.6667, 0.8333, 0.5158], ["Ga", 0.5, 0.0, 0.5158], ["Ga", 0.6667, 0.3333, 0.5158], ["Ga", 0.8333, 0.6667, 0.5158], ["Ga", 0.8333, 0.1667, 0.5158], ["N", 0.1667, 0.6667, 0.5014], ["N", 0.3333, 1.0, 0.5014], ["N", 0.1667, 0.1667, 0.5014], ["N", 0.3333, 0.5, 0.5014], ["N", 0.5, 0.8333, 0.5014], ["N", 0.5, 0.3333, 0.5014], ["N", 0.6667, 0.6667, 0.5014], ["N", 0.8333, 1.0, 0.5014], ["N", 0.6667, 0.1667, 0.5014], ["N", 0.8333, 0.5, 0.5014], ["N", 0.0, 0.8333, 0.5014], ["N", 1.0, 0.3333, 0.5014], ["Ga", 0.1667, 0.6667, 0.4572], ["Ga", 0.3333, 1.0, 0.4572], ["Ga", 0.1667, 0.1667, 0.4572], ["Ga", 0.3333, 0.5, 0.4572], ["Ga", 0.5, 0.8333, 0.4572], ["Ga", 0.5, 0.3333, 0.4572], ["Ga", 0.6667, 0.6667, 0.4572], ["Ga", 0.8333, 1.0, 0.4572], ["Ga", 0.6667, 0.1667, 0.4572], ["Ga", 0.8333, 0.5, 0.4572], ["Ga", 0.0, 0.8333, 0.4572], ["Ga", 1.0, 0.3333, 0.4572], ["N", 0.0, 0.5, 0.4428], ["N", 0.1667, 0.8333, 0.4428], ["N", 0.0, 0.0, 0.4428], ["N", 0.1667, 0.3333, 0.4428], ["N", 0.3333, 0.6667, 0.4428], ["N", 0.3333, 0.1667, 0.4428], ["N", 0.5, 0.5, 0.4428], ["N", 0.6667, 0.8333, 0.4428], ["N", 0.5, 0.0, 0.4428], ["N", 0.6667, 0.3333, 0.4428], ["N", 0.8333, 0.6667, 0.4428], ["N", 0.8333, 0.1667, 0.4428], ["Ga", 0.0, 0.5, 0.3986], ["Ga", 0.1667, 0.8333, 0.3986], ["Ga", 0.0, 0.0, 0.3986], ["Ga", 0.1667, 0.3333, 0.3986], ["Ga", 0.3333, 0.6667, 0.3986], ["Ga", 0.3333, 0.1667, 0.3986], ["Ga", 0.5, 0.5, 0.3986], ["Ga", 0.6667, 0.8333, 0.3986], ["Ga", 0.5, 0.0, 0.3986], ["Ga", 0.6667, 0.3333, 0.3986], ["Ga", 0.8333, 0.6667, 0.3986], ["Ga", 0.8333, 0.1667, 0.3986], ["N", 0.1667, 0.6667, 0.3842], ["N", 0.3333, 1.0, 0.3842], ["N", 0.1667, 0.1667, 0.3842], ["N", 0.3333, 0.5, 0.3842], ["N", 0.5, 0.8333, 0.3842], ["N", 0.5, 0.3333, 0.3842], ["N", 0.6667, 0.6667, 0.3842], ["N", 0.8333, 1.0, 0.3842], ["N", 0.6667, 0.1667, 0.3842], ["N", 0.8333, 0.5, 0.3842], ["N", 0.0, 0.8333, 0.3842], ["N", 1.0, 0.3333, 0.3842], ["H", 0.3333, 1.0, 0.3612], ["H", 0.1667, 0.1667, 0.3612], ["H", 0.3333, 0.5, 0.3612], ["H", 0.5, 0.8333, 0.3612], ["H", 0.6667, 0.6667, 0.3612], ["H", 0.6667, 0.1667, 0.3612], ["H", 0.8333, 0.5, 0.3612], ["H", 0.0, 0.8333, 0.3612], ["H", 1.0, 0.3333, 0.3612], ["Ga", 0.001, 0.4994, 0.0032], ["Ga", 0.1621, 0.8306, 0.9992], ["Ga", 0.006, 0.9976, 0.0013], ["Ga", 0.1676, 0.33, 0.9991], ["Ga", 0.3347, 0.6647, 0.0035], ["Ga", 0.3346, 0.1662, 0.0], ["Ga", 0.5044, 0.4995, 0.9978], ["Ga", 0.6738, 0.8374, 0.9999], ["Ga", 0.5006, 0.9977, 0.0], ["Ga", 0.6734, 0.3345, 0.0012], ["Ga", 0.8319, 0.6666, 0.9961], ["Ga", 0.8364, 0.1654, 0.0003], ["N", 0.1683, 0.6678, 0.0155], ["N", 0.3317, 0.9968, 0.0134], ["N", 0.1705, 0.1663, 0.0153], ["N", 0.3359, 0.4966, 0.0138], ["N", 0.5041, 0.8338, 0.0147], ["N", 0.503, 0.332, 0.0139], ["N", 0.6686, 0.6681, 0.0134], ["N", 0.8398, 0.0012, 0.0146], ["N", 0.6679, 0.1635, 0.0148], ["N", 0.8348, 0.504, 0.0144], ["N", 0.9966, 0.8266, 0.0148], ["N", 0.0027, 0.3323, 0.015], ["Ga", 0.1668, 0.6676, 0.0592], ["Ga", 0.3327, 0.9994, 0.058], ["Ga", 0.1673, 0.1667, 0.0587], ["Ga", 0.3339, 0.4985, 0.0582], ["Ga", 0.5015, 0.8342, 0.0587], ["Ga", 0.5001, 0.3333, 0.0581], ["Ga", 0.6674, 0.6668, 0.0576], ["Ga", 0.8343, 0.0001, 0.0585], ["Ga", 0.6669, 0.1661, 0.0586], ["Ga", 0.8332, 0.5017, 0.0585], ["Ga", 0.9989, 0.8315, 0.0583], ["Ga", 0.0007, 0.3326, 0.0587], ["N", 0.0, 0.5, 0.073], ["N", 0.1667, 0.8333, 0.073], ["N", 0.0, 0.0, 0.073], ["N", 0.1667, 0.3333, 0.073], ["N", 0.3333, 0.6667, 0.073], ["N", 0.3333, 0.1667, 0.073], ["N", 0.5, 0.5, 0.073], ["N", 0.6667, 0.8333, 0.073], ["N", 0.5, 0.0, 0.073], ["N", 0.6667, 0.3333, 0.073], ["N", 0.8333, 0.6667, 0.073], ["N", 0.8333, 0.1667, 0.073], ["Ga", 0.0, 0.5, 0.1172], ["Ga", 0.1667, 0.8333, 0.1172], ["Ga", 0.0, 0.0, 0.1172], ["Ga", 0.1667, 0.3333, 0.1172], ["Ga", 0.3333, 0.6667, 0.1172], ["Ga", 0.3333, 0.1667, 0.1172], ["Ga", 0.5, 0.5, 0.1172], ["Ga", 0.6667, 0.8333, 0.1172], ["Ga", 0.5, 0.0, 0.1172], ["Ga", 0.6667, 0.3333, 0.1172], ["Ga", 0.8333, 0.6667, 0.1172], ["Ga", 0.8333, 0.1667, 0.1172], ["N", 0.1667, 0.6667, 0.1316], ["N", 0.3333, 1.0, 0.1316], ["N", 0.1667, 0.1667, 0.1316], ["N", 0.3333, 0.5, 0.1316], ["N", 0.5, 0.8333, 0.1316], ["N", 0.5, 0.3333, 0.1316], ["N", 0.6667, 0.6667, 0.1316], ["N", 0.8333, 1.0, 0.1316], ["N", 0.6667, 0.1667, 0.1316], ["N", 0.8333, 0.5, 0.1316], ["N", 0.0, 0.8333, 0.1316], ["N", 1.0, 0.3333, 0.1316], ["Ga", 0.1667, 0.6667, 0.1758], ["Ga", 0.3333, 1.0, 0.1758], ["Ga", 0.1667, 0.1667, 0.1758], ["Ga", 0.3333, 0.5, 0.1758], ["Ga", 0.5, 0.8333, 0.1758], ["Ga", 0.5, 0.3333, 0.1758], ["Ga", 0.6667, 0.6667, 0.1758], ["Ga", 0.8333, 1.0, 0.1758], ["Ga", 0.6667, 0.1667, 0.1758], ["Ga", 0.8333, 0.5, 0.1758], ["Ga", 0.0, 0.8333, 0.1758], ["Ga", 1.0, 0.3333, 0.1758], ["N", 0.0, 0.5, 0.1902], ["N", 0.1667, 0.8333, 0.1902], ["N", 0.0, 0.0, 0.1902], ["N", 0.1667, 0.3333, 0.1902], ["N", 0.3333, 0.6667, 0.1902], ["N", 0.3333, 0.1667, 0.1902], ["N", 0.5, 0.5, 0.1902], ["N", 0.6667, 0.8333, 0.1902], ["N", 0.5, 0.0, 0.1902], ["N", 0.6667, 0.3333, 0.1902], ["N", 0.8333, 0.6667, 0.1902], ["N", 0.8333, 0.1667, 0.1902], ["Ga", 0.0, 0.5, 0.2344], ["Ga", 0.1667, 0.8333, 0.2344], ["Ga", 0.0, 0.0, 0.2344], ["Ga", 0.1667, 0.3333, 0.2344], ["Ga", 0.3333, 0.6667, 0.2344], ["Ga", 0.3333, 0.1667, 0.2344], ["Ga", 0.5, 0.5, 0.2344], ["Ga", 0.6667, 0.8333, 0.2344], ["Ga", 0.5, 0.0, 0.2344], ["Ga", 0.6667, 0.3333, 0.2344], ["Ga", 0.8333, 0.6667, 0.2344], ["Ga", 0.8333, 0.1667, 0.2344], ["N", 0.1667, 0.6667, 0.2488], ["N", 0.3333, 1.0, 0.2488], ["N", 0.1667, 0.1667, 0.2488], ["N", 0.3333, 0.5, 0.2488], ["N", 0.5, 0.8333, 0.2488], ["N", 0.5, 0.3333, 0.2488], ["N", 0.6667, 0.6667, 0.2488], ["N", 0.8333, 1.0, 0.2488], ["N", 0.6667, 0.1667, 0.2488], ["N", 0.8333, 0.5, 0.2488], ["N", 0.0, 0.8333, 0.2488], ["N", 1.0, 0.3333, 0.2488], ["H", 0.3333, 1.0, 0.2718], ["H", 0.1667, 0.1667, 0.2718], ["H", 0.3333, 0.5, 0.2718], ["H", 0.5, 0.8333, 0.2718], ["H", 0.6667, 0.6667, 0.2718], ["H", 0.6667, 0.1667, 0.2718], ["H", 0.8333, 0.5, 0.2718], ["H", 0.0, 0.8333, 0.2718], ["H", 1.0, 0.3333, 0.2718], ["Zr", 0.8008, 0.0406, 0.9213], ["O", 0.4889, 0.6465, 0.9142], ["O", 0.8935, 0.5899, 0.7255], ["O", 0.6721, 0.36, 0.6729], ["Zr", 0.98, 0.8298, 0.9261], ["O", 0.1559, 0.3238, 0.6734], ["O", 0.7753, 0.2378, 0.7881], ["O", 0.8553, 0.5864, 0.8431], ["Zr", 0.1711, 0.1573, 0.9332], ["Zr", 0.5069, 0.3362, 0.7023], ["Zr", 0.1558, 0.093, 0.8531], ["O", 0.2116, 0.2511, 0.893], ["O", 0.102, 0.0121, 0.7287], ["Sn", 0.1067, 0.3427, 0.8761], ["Sn", 0.2569, 0.0242, 0.7564], ["O", 0.4243, 0.8537, 0.8541], ["O", 0.0156, 0.4806, 0.7869], ["O", 0.8796, 0.0647, 0.79], ["Zr", 0.3116, 0.8192, 0.7047], ["O", 0.4382, 0.147, 0.7829], ["O", 0.9667, 0.9106, 0.8373], ["O", 0.6815, 0.8723, 0.9583], ["O", 0.0471, 0.1902, 0.8457], ["O", 0.3455, 0.1664, 0.9569], ["Sn", 0.9385, 0.9154, 0.7886], ["O", 0.1536, 0.6795, 0.8386], ["O", 0.6223, 0.903, 0.9006], ["O", 0.4612, 0.1032, 0.8932], ["O", 0.995, 0.4768, 0.676], ["O", 0.1289, 0.7969, 0.9575], ["O", 0.6979, 0.3245, 0.9601], ["O", 0.0883, 0.4961, 0.9042], ["Zr", 0.1428, 0.4532, 0.705], ["O", 0.9049, 0.6314, 0.7843], ["O", 0.6946, 0.1777, 0.9151], ["O", 0.5859, 0.598, 0.8659], ["O", 0.4817, 0.9778, 0.6749], ["O", 0.952, 0.9996, 0.9125], ["O", 0.3291, 0.2462, 0.837], ["Zr", 0.5269, 0.6502, 0.7048], ["O", 0.4776, 0.4798, 0.7905], ["Zr", 0.9757, 0.2679, 0.767], ["Sn", 0.3326, 0.8549, 0.8151], ["Sn", 0.6511, 0.2563, 0.8755], ["O", 0.6401, 0.2807, 0.7274], ["O", 0.9452, 0.2331, 0.9047], ["O", 0.5357, 0.5023, 0.9576], ["Zr", 0.8821, 0.3454, 0.9308], ["O", 0.4961, 0.9941, 0.9575], ["O", 0.2637, 0.9662, 0.8417], ["O", 0.8466, 0.7, 0.6738], ["Zr", 0.8231, 0.4419, 0.8073], ["O", 0.6144, 0.526, 0.7222], ["O", 0.6647, 0.4182, 0.7822], ["Sn", 0.5923, 0.125, 0.76], ["O", 0.5734, 0.6884, 0.7518], ["O", 0.7568, 0.7398, 0.8014], ["O", 0.0089, 0.4979, 0.9614], ["Zr", 0.7149, 0.0279, 0.8211], ["O", 0.3469, 0.2273, 0.7311], ["Sn", 0.3015, 0.9157, 0.8819], ["Zr", 0.7818, 0.7297, 0.8483], ["O", 0.2095, 0.8341, 0.7814], ["O", 0.8267, 0.6779, 0.9538], ["O", 0.1417, 0.0464, 0.7893], ["O", 0.1763, 0.3866, 0.787], ["O", 0.0896, 0.2627, 0.7308], ["O", 0.801, 0.165, 0.6761], ["O", 0.6633, 0.832, 0.6761], ["Zr", 0.6256, 0.563, 0.9184], ["O", 0.8759, 0.8091, 0.7467], ["O", 0.1648, 0.8295, 0.675], ["O", 0.8158, 0.7225, 0.8964], ["O", 0.6725, 0.851, 0.8447], ["O", 0.4917, 0.8166, 0.717], ["O", 0.2073, 0.6281, 0.7344], ["Zr", 0.5248, 0.1883, 0.9366], ["O", 0.3416, 0.6755, 0.799], ["O", 0.2793, 0.5186, 0.8573], ["O", 0.1766, 0.9922, 0.8998], ["O", 0.1662, 0.2977, 0.9587], ["Sn", 0.9972, 0.5733, 0.8696], ["O", 0.6314, 0.3292, 0.8359], ["Zr", 0.491, 0.7138, 0.8706], ["O", 0.8502, 0.1718, 0.9589], ["Sn", 0.8232, 0.4018, 0.7038], ["O", 0.955, 0.3825, 0.732], ["O", 0.3303, 0.6794, 0.9618], ["O", 0.3041, 0.6436, 0.6771], ["Sn", 0.4988, 0.8184, 0.9376], ["O", 0.0248, 0.0017, 0.6755], ["Sn", 0.6527, 0.9941, 0.6973], ["Zr", 0.7167, 0.6129, 0.7621], ["O", 0.043, 0.9859, 0.9612], ["O", 0.9899, 0.4083, 0.8457], ["Sn", 0.1697, 0.5172, 0.8196], ["O", 0.4921, 0.4943, 0.6737], ["O", 0.0744, 0.7272, 0.9005], ["O", 0.3403, 0.2001, 0.6734], ["O", 0.7224, 0.1482, 0.8525], ["Sn", 0.0592, 0.65, 0.7574], ["Zr", 0.3813, 0.5588, 0.7681], ["Zr", 0.1635, 0.657, 0.936], ["O", 0.724, 0.081, 0.7375], ["Sn", 0.4782, 0.3144, 0.8079], ["O", 0.4088, 0.9977, 0.7352], ["Zr", 0.9857, 0.8197, 0.7038], ["Zr", 0.172, 0.1733, 0.7012], ["O", 0.3373, 0.7911, 0.9097], ["O", 0.3407, 0.498, 0.7237], ["O", 0.1437, 0.8181, 0.7293], ["O", 0.538, 0.9757, 0.7967], ["O", 0.5751, 0.3617, 0.9075], ["O", 0.8301, 0.4274, 0.8935]]}, "structure_after_r2scan": {"lattice_angstrom": [[9.567, 5.524, 0.0], [-9.567, 5.524, 0.0], [0.0, 0.0, 44.324]], "sites_fractional": [["Ga", 0.998, 0.4997, 0.6337], ["Ga", 0.1649, 0.8348, 0.6328], ["Ga", 0.0002, 0.9994, 0.6336], ["Ga", 0.1642, 0.333, 0.6315], ["Ga", 0.3277, 0.6637, 0.6348], ["Ga", 0.3329, 0.1702, 0.6323], ["Ga", 0.4975, 0.4992, 0.6318], ["Ga", 0.6663, 0.8317, 0.6334], ["Ga", 0.4961, 0.9993, 0.6332], ["Ga", 0.6673, 0.3361, 0.6312], ["Ga", 0.8338, 0.6694, 0.633], ["Ga", 0.8294, 0.1655, 0.6344], ["N", 0.1643, 0.6661, 0.6191], ["N", 0.3325, 0.0025, 0.6187], ["N", 0.1648, 0.1667, 0.6181], ["N", 0.3307, 0.501, 0.6184], ["N", 0.4969, 0.8306, 0.6196], ["N", 0.5001, 0.3346, 0.6176], ["N", 0.6656, 0.6667, 0.6185], ["N", 0.8327, 0.9998, 0.6196], ["N", 0.6633, 0.1659, 0.6187], ["N", 0.8349, 0.5026, 0.6184], ["N", 0.0005, 0.8357, 0.6178], ["N", 0.9954, 0.3318, 0.6189], ["Ga", 0.1665, 0.6664, 0.5749], ["Ga", 0.3334, 0.0004, 0.5746], ["Ga", 0.1661, 0.1663, 0.5744], ["Ga", 0.333, 0.5007, 0.5745], ["Ga", 0.4993, 0.8325, 0.5752], ["Ga", 0.5, 0.3335, 0.574], ["Ga", 0.667, 0.6671, 0.5746], ["Ga", 0.8336, 0.0001, 0.5751], ["Ga", 0.6662, 0.1662, 0.5747], ["Ga", 0.8343, 0.501, 0.5745], ["Ga", 0.0003, 0.8339, 0.5744], ["Ga", 0.9988, 0.333, 0.5748], ["N", 0.0, 0.5, 0.56], ["N", 0.1667, 0.8333, 0.56], ["N", 0.0, 0.0, 0.56], ["N", 0.1667, 0.3333, 0.56], ["N", 0.3333, 0.6667, 0.56], ["N", 0.3333, 0.1667, 0.56], ["N", 0.5, 0.5, 0.56], ["N", 0.6667, 0.8333, 0.56], ["N", 0.5, 0.0, 0.56], ["N", 0.6667, 0.3333, 0.56], ["N", 0.8333, 0.6667, 0.56], ["N", 0.8333, 0.1667, 0.56], ["Ga", 0.0, 0.5, 0.5158], ["Ga", 0.1667, 0.8333, 0.5158], ["Ga", 0.0, 0.0, 0.5158], ["Ga", 0.1667, 0.3333, 0.5158], ["Ga", 0.3333, 0.6667, 0.5158], ["Ga", 0.3333, 0.1667, 0.5158], ["Ga", 0.5, 0.5, 0.5158], ["Ga", 0.6667, 0.8333, 0.5158], ["Ga", 0.5, 0.0, 0.5158], ["Ga", 0.6667, 0.3333, 0.5158], ["Ga", 0.8333, 0.6667, 0.5158], ["Ga", 0.8333, 0.1667, 0.5158], ["N", 0.1667, 0.6667, 0.5014], ["N", 0.3333, 1.0, 0.5014], ["N", 0.1667, 0.1667, 0.5014], ["N", 0.3333, 0.5, 0.5014], ["N", 0.5, 0.8333, 0.5014], ["N", 0.5, 0.3333, 0.5014], ["N", 0.6667, 0.6667, 0.5014], ["N", 0.8333, 1.0, 0.5014], ["N", 0.6667, 0.1667, 0.5014], ["N", 0.8333, 0.5, 0.5014], ["N", 0.0, 0.8333, 0.5014], ["N", 1.0, 0.3333, 0.5014], ["Ga", 0.1667, 0.6667, 0.4572], ["Ga", 0.3333, 1.0, 0.4572], ["Ga", 0.1667, 0.1667, 0.4572], ["Ga", 0.3333, 0.5, 0.4572], ["Ga", 0.5, 0.8333, 0.4572], ["Ga", 0.5, 0.3333, 0.4572], ["Ga", 0.6667, 0.6667, 0.4572], ["Ga", 0.8333, 1.0, 0.4572], ["Ga", 0.6667, 0.1667, 0.4572], ["Ga", 0.8333, 0.5, 0.4572], ["Ga", 0.0, 0.8333, 0.4572], ["Ga", 1.0, 0.3333, 0.4572], ["N", 0.0, 0.5, 0.4428], ["N", 0.1667, 0.8333, 0.4428], ["N", 0.0, 0.0, 0.4428], ["N", 0.1667, 0.3333, 0.4428], ["N", 0.3333, 0.6667, 0.4428], ["N", 0.3333, 0.1667, 0.4428], ["N", 0.5, 0.5, 0.4428], ["N", 0.6667, 0.8333, 0.4428], ["N", 0.5, 0.0, 0.4428], ["N", 0.6667, 0.3333, 0.4428], ["N", 0.8333, 0.6667, 0.4428], ["N", 0.8333, 0.1667, 0.4428], ["Ga", 0.0, 0.5, 0.3986], ["Ga", 0.1667, 0.8333, 0.3986], ["Ga", 0.0, 0.0, 0.3986], ["Ga", 0.1667, 0.3333, 0.3986], ["Ga", 0.3333, 0.6667, 0.3986], ["Ga", 0.3333, 0.1667, 0.3986], ["Ga", 0.5, 0.5, 0.3986], ["Ga", 0.6667, 0.8333, 0.3986], ["Ga", 0.5, 0.0, 0.3986], ["Ga", 0.6667, 0.3333, 0.3986], ["Ga", 0.8333, 0.6667, 0.3986], ["Ga", 0.8333, 0.1667, 0.3986], ["N", 0.1667, 0.6667, 0.3842], ["N", 0.3333, 1.0, 0.3842], ["N", 0.1667, 0.1667, 0.3842], ["N", 0.3333, 0.5, 0.3842], ["N", 0.5, 0.8333, 0.3842], ["N", 0.5, 0.3333, 0.3842], ["N", 0.6667, 0.6667, 0.3842], ["N", 0.8333, 1.0, 0.3842], ["N", 0.6667, 0.1667, 0.3842], ["N", 0.8333, 0.5, 0.3842], ["N", 0.0, 0.8333, 0.3842], ["N", 1.0, 0.3333, 0.3842], ["H", 0.3333, 1.0, 0.3612], ["H", 0.1667, 0.1667, 0.3612], ["H", 0.3333, 0.5, 0.3612], ["H", 0.5, 0.8333, 0.3612], ["H", 0.6667, 0.6667, 0.3612], ["H", 0.6667, 0.1667, 0.3612], ["H", 0.8333, 0.5, 0.3612], ["H", 0.0, 0.8333, 0.3612], ["H", 1.0, 0.3333, 0.3612], ["Ga", 0.0004, 0.5, 0.0031], ["Ga", 0.1612, 0.831, 0.9991], ["Ga", 0.0058, 0.9981, 0.0012], ["Ga", 0.167, 0.3309, 0.9994], ["Ga", 0.3344, 0.6654, 0.0033], ["Ga", 0.3346, 0.167, 0.0002], ["Ga", 0.5043, 0.5003, 0.9979], ["Ga", 0.6731, 0.8382, 0.9998], ["Ga", 0.5, 0.9984, 0.9999], ["Ga", 0.6729, 0.3351, 0.001], ["Ga", 0.8311, 0.6674, 0.996], ["Ga", 0.8359, 0.1663, 0.0001], ["N", 0.168, 0.6683, 0.0153], ["N", 0.3313, 0.9971, 0.0134], ["N", 0.1703, 0.1669, 0.0152], ["N", 0.3358, 0.4976, 0.0137], ["N", 0.5037, 0.8345, 0.0146], ["N", 0.5031, 0.333, 0.0139], ["N", 0.6684, 0.6692, 0.0134], ["N", 0.8396, 0.0021, 0.0143], ["N", 0.6675, 0.1642, 0.0146], ["N", 0.8345, 0.5048, 0.0142], ["N", 0.9962, 0.8272, 0.0147], ["N", 0.0019, 0.3329, 0.0149], ["Ga", 0.1668, 0.6677, 0.0591], ["Ga", 0.3327, 0.9994, 0.058], ["Ga", 0.1672, 0.1668, 0.0587], ["Ga", 0.3339, 0.4987, 0.0582], ["Ga", 0.5014, 0.8343, 0.0587], ["Ga", 0.5003, 0.3335, 0.0581], ["Ga", 0.6675, 0.667, 0.0576], ["Ga", 0.8343, 0.0003, 0.0584], ["Ga", 0.6668, 0.1662, 0.0585], ["Ga", 0.833, 0.5018, 0.0584], ["Ga", 0.9988, 0.8315, 0.0583], ["Ga", 0.0005, 0.3327, 0.0587], ["N", 0.0, 0.5, 0.073], ["N", 0.1667, 0.8333, 0.073], ["N", 0.0, 0.0, 0.073], ["N", 0.1667, 0.3333, 0.073], ["N", 0.3333, 0.6667, 0.073], ["N", 0.3333, 0.1667, 0.073], ["N", 0.5, 0.5, 0.073], ["N", 0.6667, 0.8333, 0.073], ["N", 0.5, 0.0, 0.073], ["N", 0.6667, 0.3333, 0.073], ["N", 0.8333, 0.6667, 0.073], ["N", 0.8333, 0.1667, 0.073], ["Ga", 0.0, 0.5, 0.1172], ["Ga", 0.1667, 0.8333, 0.1172], ["Ga", 0.0, 0.0, 0.1172], ["Ga", 0.1667, 0.3333, 0.1172], ["Ga", 0.3333, 0.6667, 0.1172], ["Ga", 0.3333, 0.1667, 0.1172], ["Ga", 0.5, 0.5, 0.1172], ["Ga", 0.6667, 0.8333, 0.1172], ["Ga", 0.5, 0.0, 0.1172], ["Ga", 0.6667, 0.3333, 0.1172], ["Ga", 0.8333, 0.6667, 0.1172], ["Ga", 0.8333, 0.1667, 0.1172], ["N", 0.1667, 0.6667, 0.1316], ["N", 0.3333, 1.0, 0.1316], ["N", 0.1667, 0.1667, 0.1316], ["N", 0.3333, 0.5, 0.1316], ["N", 0.5, 0.8333, 0.1316], ["N", 0.5, 0.3333, 0.1316], ["N", 0.6667, 0.6667, 0.1316], ["N", 0.8333, 1.0, 0.1316], ["N", 0.6667, 0.1667, 0.1316], ["N", 0.8333, 0.5, 0.1316], ["N", 0.0, 0.8333, 0.1316], ["N", 1.0, 0.3333, 0.1316], ["Ga", 0.1667, 0.6667, 0.1758], ["Ga", 0.3333, 1.0, 0.1758], ["Ga", 0.1667, 0.1667, 0.1758], ["Ga", 0.3333, 0.5, 0.1758], ["Ga", 0.5, 0.8333, 0.1758], ["Ga", 0.5, 0.3333, 0.1758], ["Ga", 0.6667, 0.6667, 0.1758], ["Ga", 0.8333, 1.0, 0.1758], ["Ga", 0.6667, 0.1667, 0.1758], ["Ga", 0.8333, 0.5, 0.1758], ["Ga", 0.0, 0.8333, 0.1758], ["Ga", 1.0, 0.3333, 0.1758], ["N", 0.0, 0.5, 0.1902], ["N", 0.1667, 0.8333, 0.1902], ["N", 0.0, 0.0, 0.1902], ["N", 0.1667, 0.3333, 0.1902], ["N", 0.3333, 0.6667, 0.1902], ["N", 0.3333, 0.1667, 0.1902], ["N", 0.5, 0.5, 0.1902], ["N", 0.6667, 0.8333, 0.1902], ["N", 0.5, 0.0, 0.1902], ["N", 0.6667, 0.3333, 0.1902], ["N", 0.8333, 0.6667, 0.1902], ["N", 0.8333, 0.1667, 0.1902], ["Ga", 0.0, 0.5, 0.2344], ["Ga", 0.1667, 0.8333, 0.2344], ["Ga", 0.0, 0.0, 0.2344], ["Ga", 0.1667, 0.3333, 0.2344], ["Ga", 0.3333, 0.6667, 0.2344], ["Ga", 0.3333, 0.1667, 0.2344], ["Ga", 0.5, 0.5, 0.2344], ["Ga", 0.6667, 0.8333, 0.2344], ["Ga", 0.5, 0.0, 0.2344], ["Ga", 0.6667, 0.3333, 0.2344], ["Ga", 0.8333, 0.6667, 0.2344], ["Ga", 0.8333, 0.1667, 0.2344], ["N", 0.1667, 0.6667, 0.2488], ["N", 0.3333, 1.0, 0.2488], ["N", 0.1667, 0.1667, 0.2488], ["N", 0.3333, 0.5, 0.2488], ["N", 0.5, 0.8333, 0.2488], ["N", 0.5, 0.3333, 0.2488], ["N", 0.6667, 0.6667, 0.2488], ["N", 0.8333, 1.0, 0.2488], ["N", 0.6667, 0.1667, 0.2488], ["N", 0.8333, 0.5, 0.2488], ["N", 0.0, 0.8333, 0.2488], ["N", 1.0, 0.3333, 0.2488], ["H", 0.3333, 1.0, 0.2718], ["H", 0.1667, 0.1667, 0.2718], ["H", 0.3333, 0.5, 0.2718], ["H", 0.5, 0.8333, 0.2718], ["H", 0.6667, 0.6667, 0.2718], ["H", 0.6667, 0.1667, 0.2718], ["H", 0.8333, 0.5, 0.2718], ["H", 0.0, 0.8333, 0.2718], ["H", 1.0, 0.3333, 0.2718], ["Zr", 0.7986, 0.0427, 0.9211], ["O", 0.4877, 0.6487, 0.914], ["O", 0.8881, 0.5962, 0.7274], ["O", 0.6701, 0.3586, 0.6728], ["Zr", 0.9773, 0.8317, 0.9258], ["O", 0.1555, 0.3276, 0.6732], ["O", 0.7674, 0.2463, 0.787], ["O", 0.8553, 0.5932, 0.8431], ["Zr", 0.1713, 0.1606, 0.9342], ["Zr", 0.5057, 0.341, 0.7022], ["Zr", 0.155, 0.0965, 0.8547], ["O", 0.2074, 0.2533, 0.8941], ["O", 0.1185, 0.0117, 0.7269], ["Sn", 0.1058, 0.347, 0.8767], ["Sn", 0.2634, 0.0393, 0.7575], ["O", 0.4195, 0.8547, 0.8539], ["O", 0.0072, 0.4806, 0.7871], ["O", 0.8711, 0.0688, 0.7905], ["Zr", 0.3146, 0.8227, 0.7045], ["O", 0.4414, 0.1617, 0.783], ["O", 0.9646, 0.9192, 0.8376], ["O", 0.6793, 0.8735, 0.9582], ["O", 0.0579, 0.2028, 0.845], ["O", 0.3461, 0.1698, 0.9573], ["Sn", 0.9387, 0.9268, 0.7895], ["O", 0.1464, 0.6763, 0.837], ["O", 0.6206, 0.9048, 0.9002], ["O", 0.4586, 0.1067, 0.893], ["O", 0.9927, 0.4818, 0.6762], ["O", 0.1268, 0.7978, 0.9574], ["O", 0.6963, 0.3266, 0.9598], ["O", 0.0871, 0.4984, 0.9043], ["Zr", 0.1391, 0.4538, 0.7048], ["O", 0.909, 0.6396, 0.784], ["O", 0.6921, 0.1801, 0.9146], ["O", 0.5851, 0.6015, 0.8653], ["O", 0.4838, 0.9785, 0.6751], ["O", 0.9489, 0.0008, 0.9125], ["O", 0.3362, 0.2381, 0.8404], ["Zr", 0.5232, 0.649, 0.7047], ["O", 0.4372, 0.4695, 0.7951], ["Zr", 0.9652, 0.2691, 0.7662], ["Sn", 0.3227, 0.8516, 0.8153], ["Sn", 0.6482, 0.2609, 0.8754], ["O", 0.6402, 0.2899, 0.728], ["O", 0.9402, 0.2344, 0.9039], ["O", 0.5332, 0.5026, 0.9576], ["Zr", 0.8795, 0.3474, 0.9308], ["O", 0.4947, 0.996, 0.9572], ["O", 0.2514, 0.9587, 0.8422], ["O", 0.8571, 0.6943, 0.6732], ["Zr", 0.8175, 0.45, 0.807], ["O", 0.6226, 0.5347, 0.7202], ["O", 0.6586, 0.4418, 0.784], ["Sn", 0.5894, 0.1301, 0.7596], ["O", 0.5676, 0.6791, 0.752], ["O", 0.7604, 0.7469, 0.8006], ["O", 0.0079, 0.4986, 0.9613], ["Zr", 0.7027, 0.0261, 0.8208], ["O", 0.3468, 0.2385, 0.7313], ["Sn", 0.2999, 0.919, 0.8823], ["Zr", 0.7791, 0.7342, 0.8478], ["O", 0.2079, 0.8447, 0.7807], ["O", 0.8247, 0.6798, 0.9537], ["O", 0.1406, 0.0581, 0.7887], ["O", 0.1618, 0.3834, 0.7853], ["O", 0.0786, 0.2588, 0.7299], ["O", 0.803, 0.1565, 0.6755], ["O", 0.6607, 0.8283, 0.676], ["Zr", 0.6251, 0.5657, 0.9187], ["O", 0.8834, 0.8279, 0.7463], ["O", 0.1723, 0.8389, 0.6741], ["O", 0.8146, 0.7251, 0.8962], ["O", 0.6652, 0.8508, 0.8437], ["O", 0.4925, 0.8183, 0.7178], ["O", 0.2112, 0.6229, 0.7369], ["Zr", 0.5231, 0.1894, 0.9365], ["O", 0.3305, 0.6758, 0.7982], ["O", 0.2776, 0.5226, 0.8572], ["O", 0.1751, 0.9956, 0.9003], ["O", 0.1641, 0.3014, 0.9588], ["Sn", 0.9954, 0.5762, 0.8693], ["O", 0.6317, 0.3366, 0.8359], ["Zr", 0.4871, 0.7142, 0.8704], ["O", 0.8478, 0.1742, 0.9586], ["Sn", 0.8219, 0.4161, 0.7041], ["O", 0.9517, 0.3885, 0.7311], ["O", 0.33, 0.6813, 0.9615], ["O", 0.3015, 0.6461, 0.6773], ["Sn", 0.498, 0.8205, 0.9372], ["O", 0.0243, 0.0034, 0.6754], ["Sn", 0.6545, 0.9934, 0.6974], ["Zr", 0.7333, 0.6298, 0.759], ["O", 0.0424, 0.9882, 0.9612], ["O", 0.9876, 0.4091, 0.8463], ["Sn", 0.1637, 0.5118, 0.8192], ["O", 0.4916, 0.4971, 0.673], ["O", 0.0743, 0.7297, 0.9003], ["O", 0.3395, 0.2037, 0.6735], ["O", 0.7137, 0.1492, 0.8518], ["Sn", 0.0643, 0.6531, 0.7584], ["Zr", 0.3715, 0.5586, 0.7674], ["Zr", 0.1624, 0.6586, 0.9361], ["O", 0.7216, 0.0851, 0.7373], ["Sn", 0.4751, 0.3245, 0.8093], ["O", 0.4067, 0.004, 0.7351], ["Zr", 0.9955, 0.8228, 0.7024], ["Zr", 0.1702, 0.1766, 0.7011], ["O", 0.3364, 0.7944, 0.9097], ["O", 0.3375, 0.4933, 0.7226], ["O", 0.1414, 0.8032, 0.7273], ["O", 0.529, 0.9783, 0.7963], ["O", 0.574, 0.3648, 0.9075], ["O", 0.829, 0.4301, 0.8932]]}, "definitions": "The barrier for holes is the channel's valence edge less the insulator's, and that for electrons is the insulator's conduction edge less the channel's. By our own rule, the glass's valence edge passes over one filled level for every 20 anions, which in oxides usually puts it 0.2 to 0.7 eV under the highest, and with nitrogen can put it further. Its conduction edge passes over up to as many empty levels that are spread over fewer than ten atoms.", "run_times": ["r²SCAN and HSE06 on the channel's crystal (4 atoms): 11 s on 16 vCPUs (Intel Xeon).", "melt, quench and vibrations of the glass with PET-MAD, 6 runs (105 atoms): 2,635 to 2,782 s each on 4 vCPUs (AMD EPYC).", "r²SCAN relaxation of the glass in the DFT code, 6 runs (105 atoms): 156 to 496 s each on 16 vCPUs (AMD EPYC, Intel Xeon).", "levels of the glass in the DFT code, once with HSE06 and twice with dielectric-dependent PBE0, 6 runs (105 atoms): 268 to 823 s each on 16 vCPUs (AMD EPYC, Intel Xeon).", "melt and quench of the insulator on the channel with PET-MAD, 10 runs (282 atoms): 1,412 to 3,982 s each on 16 vCPUs (AMD EPYC).", "r²SCAN relaxation of the stack in the DFT code, 10 runs (372 atoms): 296 to 666 s each on 16 vCPUs (AMD EPYC, Intel Xeon)."]}